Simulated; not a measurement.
{"formula": "Cu4CdZnSn2S8", "space_group": "P-42m", "property": "orbital make-up of the electronic states", "method": {"name": "r²SCAN, with Löwdin's projections of the states", "program": "our DFT code", "known_error": "In our tests on 61 crystals, our DFT code and VASP agreed within 0.05 eV on a centre and 1 point on a share nine times in ten, but another choice of orbitals often changes a share by 10 to 60% of itself, and typically moves a centre by 0.1 eV, or by 0.3 for an early metal's d and 0.7 for a metal's p."}, "notes": ["Our DFT code projects the states on free atoms' orbitals, made orthogonal by Löwdin's method, and our own script averages over energy, so counts and shares are approximate.", "A shell's centre is the mean energy of the middle 80% of its filled states, over all its element's atoms, and its marks are the means around their 10% and 90% points. Its count includes its share of the bonds, so a formally empty shell has one too.", "In our tests against measurement (in arXiv:1505.05245 and arXiv:2007.11150), r²SCAN put the d states of Zn and Cd 1.6 to 3.2 eV too high.", "Energies are from the valence-band top, and states are counted down to −12 eV, or −17 for Cd 4d, Zn 3d, Sn 5s, Sn 5p and S 3p. A shell may have gaps between its marks, so its centre is a mean and needn't be a level. Weight in a distant band can pull a mark far out, and the centre too.", "The shares of the highest filled and the lowest empty state are means over any states that are degenerate with them. Those within 0.3 eV can differ, since a flatter band nearby can outweigh that state.", "These states are calculated without spin–orbit coupling, which would split Sn 5p.", "The remaining notes are on the crystal's structure and ground state.", "The ground state's two gaps alone don't show whether spin–orbit coupling has inverted the bands.", "r²SCAN puts Cu's and Ag's filled d levels too high, so such a compound's gap is typically 0.6 to 1.1 eV too narrow, and can close."], "caution": "Some of these results are doubtful; see the notes after them.", "structure": {"cell": {"a": 5.488, "c": 10.894}, "sites": [["Cu", "4m", 0, 0.5, 0.256], ["Cd", "1a", 0, 0, 0], ["Zn", "1b", 0.5, 0.5, 0.5], ["Sn", "1c", 0, 0, 0.5], ["Sn", "1d", 0.5, 0.5, 0], ["S", "4n", 0.2569, 0.2569, 0.142], ["S", "4n", 0.2558, 0.2558, 0.6303]], "relaxed_in": "r²SCAN", "starting_structure": "a calculated one from the Materials Project"}, "values": {"filled_shells": {"Cu 3d": {"electrons_per_atom": 9.8, "centre_eV": -1.83, "lower_mark_eV": -3.9, "upper_mark_eV": -0.7}, "Cd 4d": {"electrons_per_atom": 10.0, "centre_eV": -8.96, "lower_mark_eV": -9.2, "upper_mark_eV": -8.3}, "Zn 3d": {"electrons_per_atom": 10.0, "centre_eV": -7.4, "lower_mark_eV": -7.6, "upper_mark_eV": -6.6}, "Sn 5s": {"electrons_per_atom": 1.2, "centre_eV": -9.18, "lower_mark_eV": -14.7, "upper_mark_eV": -4.5}, "Sn 5p": {"electrons_per_atom": 2.0, "centre_eV": null, "lower_mark_eV": null, "upper_mark_eV": -2.2}, "S 3p": {"electrons_per_atom": 4.9, "centre_eV": -4.09, "lower_mark_eV": -6.5, "upper_mark_eV": -1.1}}, "shares_within_0.3_eV_of_the_valence_band_top_percent": {"Cu 3d": 51, "S 3p": 44, "Sn 5p": 1, "the rest": 3}, "shares_within_0.3_eV_of_the_conduction_band_bottom_percent": {"S 3p": 32, "Sn 5s": 20, "Cu 3d": 7, "the rest": 41}, "shares_of_the_highest_filled_state_percent": {"Cu 3d": 49, "S 3p": 48, "the rest": 1}, "shares_of_the_lowest_empty_state_percent": {"S 3p": 23, "Sn 5s": 21, "Cu 3d": 4, "the rest": 52}}, "ground_state": {"method": "r²SCAN", "program": "our DFT code", "energy_above_hull_meV_per_atom": 10, "magnetic_order": "none"}, "notes_on_the_results": {"notes": ["Part of Sn 5p lies far down, among the s bands, which pull its lower mark down to −14.0 eV, and can pull its centre too, which comes out at −6.73 eV, so neither is given as a value.", "At the conduction-band bottom the band is so light that few k-points lie near it, so the shares within 0.3 eV of it may be off by 10 points.", "The rest of the states lies in shells that aren't named, such as most elements' outer s, or in no orbital, as between the atoms. At the conduction-band bottom it is so large that the named shells are a poor description. Most metals' empty p shells aren't projected on, so their neighbours' counts and shares take in part of that weight."]}, "run_times": {"this_property": ["Our DFT code, r²SCAN single point with density of states (16 atoms, 108 k-points, 500-point k-mesh for the density of states): 35 s on 16 vCPUs (AMD EPYC)."]}}